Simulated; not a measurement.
{"formula": "Fe3Ni3Pd2", "space_group": "Pmmm", "property": "magnetocrystalline anisotropy and orbital moments", "method": {"name": "r²SCAN with spin–orbit coupling, in the projected form, by second variation, summed by tetrahedra", "program": "dft", "known_error": "On 20 ferromagnetic metals in our tests, given their measured structures and orders, it had the measured easy direction for 16 and the anisotropy constant within a factor of two for 10, but another order can reverse its sign. r²SCAN has no unique form for spins that can tilt. On 60 random magnets with small cells, in the DFT code but with smearing, older PAW data and coarser k-meshes, the spin–orbit part in its multicollinear form, which we trust less, differed from the projected form's by a median of 21%, and had the other sign for 6. In the projected form, second variation came within 10% of self-consistent runs for 56 of the 58 of those that had both."}, "notes": ["The anisotropy field is 2K/M, the magnetic hardness is √(K/μ₀M²), and the bound on the energy product is for a coercivity as large as that field.", "The anisotropy is for 0 K, and includes the dipolar energy. We haven't tested the orbital moments against measurements.", "An element's sites are numbered as they come in the structure.", "The remaining notes are on the crystal's structure and ground state.", "r²SCAN puts the magnetic metals Cr, Fe and Co too low in energy beside many of their compounds, so one that has been made can seem unstable, most of all where that element is among its competing phases.", "r²SCAN can give a metal moments that are too large, or that the real one lacks, and can choose the wrong order."], "values": {"anisotropy_constant_MJ_per_m3": 0.41, "anisotropy_energy_meV_per_magnetic_atom": 0.042, "easy_axis": "b", "hard_axis": "c", "direction_is_clear_of_the_k_point_error": true, "anisotropy_field_T": 0.72, "magnetic_hardness_parameter": 0.5, "bound_on_the_energy_product_kJ_per_m3": 413, "spin_magnetisation_T": 1.44, "orbital_moments_μB": {"spins along b": {"Fe1": 0.057, "Fe2": 0.057, "Ni1": 0.056, "Ni2": 0.051, "Ni3": 0.051, "Pd": 0.029}, "spins along a": {"Fe1": 0.047, "Fe2": 0.058, "Ni1": 0.055, "Ni2": 0.048, "Ni3": 0.053, "Pd": 0.029}}}, "structure": {"cell": {"a": 3.654, "b": 3.69, "c": 7.3}, "sites": [["Fe", "1a", 0, 0, 0], ["Fe", "2s", 0.5, 0, 0.2539], ["Ni", "1c", 0, 0, 0.5], ["Ni", "1f", 0.5, 0.5, 0], ["Ni", "1h", 0.5, 0.5, 0.5], ["Pd", "2r", 0, 0.5, 0.2533]], "relaxed_in": "r²SCAN", "starting_structure": "a calculated one from the Alexandria database"}, "ground_state": {"method": "r²SCAN", "program": "dft", "energy_above_hull_meV_per_atom": 39, "magnetic_order": "ferromagnetic"}, "notes_on_the_results": {"notes": ["Spin–orbit coupling is added to the collinear state by second variation. In r²SCAN the spin moments within atomic spheres are Fe1 3.08, Fe2 3.24, Ni1 0.85, Ni2 0.85, Ni3 0.86, Pd 0.34 μB. The magnetic atoms are taken to be those of Fe1, Fe2, Ni1, Ni2 and Ni3.", "The easiest direction is b. Spins along a cost 0.042 meV per magnetic atom more, and along c, the hardest, 0.056. The barrier between the first two is K = 0.41 MJ/m³, to within about 0.05 from the k-points and how they are summed.", "In meV per magnetic atom, the energy along a less that along b is made of +0.058 from spin–orbit coupling in second variation with smearing, −0.001 from removing the smearing and −0.014 from the dipolar fields between the atoms (without a sample's shape). Half the change in each element's spin–orbit energy is Fe +0.037, Ni +0.002, Pd +0.017. That splits what two elements cause together equally between them, and would add up to the first part if second order were exact.", "Orbital moments are means over a site's atoms, projected on orthogonalised (Löwdin) atomic orbitals, in second variation, and positive where parallel to the atom's spin.", "The dipolar part is summed over the spin density of the run without spin–orbit coupling. It leaves out each atom's field on itself, taking an atom to be all the points that lie nearest to it.", "In its projected form, r²SCAN sees the spin density only along the direction that is being tested, so a tilt of the spins away from that direction has no exchange field.", "The finest k-mesh has 3,920 points. The directions' energies are summed on it by tetrahedra, which have no smearing but converge more slowly with the k-mesh. The density, the spin and orbital moments and the elements' shares have a Gaussian smearing of 0.1 eV. The PAW data and the cutoff, of 561 eV, are the defaults of the DFT code."]}, "run_times": {"this_property": ["r²SCAN single point (8 atoms, 490 k-points, spin-polarised): 43 s on 4 vCPUs (Intel Xeon).", "NumPy and SciPy, dipolar sum over the spin density: 4 s on 4 vCPUs (Intel Xeon).", "r²SCAN single point with force-theorem magnetic anisotropy, continued from the converged state (8 atoms, 490 k-points, 3,920-point k-mesh for the non-self-consistent bands, spin-polarised): 6.5 min on 4 vCPUs (Intel Xeon).", "Together these used 29 vCPU-minutes."]}}